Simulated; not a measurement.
{"formula": "YScRuO6", "space_group": "P-31c", "property": "band gap", "method": {"name": "HSE06, without phonons or spin–orbit coupling", "program": "dft", "known_error": "In our one test on a magnet of a 4d or 5d metal HSE06's gap was about 2 eV wider than the measured one, and in 44 magnetic insulators of 3d metals it missed by 0.7 eV on average."}, "notes": ["The least direct gap is taken within one spin.", "The remaining notes are on the crystal's structure and ground state.", "Without a U, r²SCAN can turn an insulating oxide or halide with moments into a metal.", "r²SCAN can give a metal moments that are too large, or that the real one lacks, and can choose the wrong order."], "caution": "Some of these results are doubtful; see the notes after them.", "values": {"band_gap_eV": 0.3, "gap_type": "indirect", "valence_top_at": "M", "conduction_bottom_at": "Γ", "least_direct_gap_eV": 0.48, "least_direct_gap_at": "Γ"}, "structure": {"cell": {"a": 5.228, "c": 9.568}, "sites": [["Y", "2b", 0, 0, 0], ["Sc", "2c", "1/3", "2/3", 0.25], ["Ru", "2d", "2/3", "1/3", 0.25], ["O", "12i", 0.0254, 0.3681, 0.6379]], "relaxed_in": "r²SCAN", "starting_structure": "a calculated one from the Alexandria database"}, "ground_state": {"method": "r²SCAN", "program": "dft", "energy_above_hull_meV_per_atom": 84, "band_gap_eV": 0.0, "magnetic_order": "ferromagnetic"}, "notes_on_the_results": {"notes": ["Both edges belong to the majority spin.", "HSE06 can hold up moments and open a false gap in a compound of a 4d or 5d metal that is really a metal, as many ruthenates and molybdates are.", "The remaining notes are on the crystal's structure and ground state.", "The Ru ions lie on a symmetry axis and, by a rough count from the net moment, may have their d level partly filled. Uniform strains that split it led to no clearly lower state, but no run started from a Jahn–Teller distortion that alternates from ion to ion. So r²SCAN could have missed a gap that needs such a distortion, or an order of the orbitals or charges.", "The ground state leaves out spin–orbit coupling, which is strong on Ru, and can change or remove the moments, and with them the order and any gap."]}, "run_times": {"this_property": ["HSE06 single point with band energies, 3 runs (18 atoms, 75 k-points, spin-polarised): from 94 s (bands at 3 k-points) to 1.7 min (bands at 7 k-points) on 16 vCPUs (AMD EPYC), summing to 4.9 min.", "PBEsol+U single point, 6 runs (18 atoms, 12 k-points, spin-polarised): 7 to 11 s each on 4 vCPUs (AMD EPYC), summing to 54 s.", "PBEsol+U search for the lowest filling of the orbitals (18 atoms, 12 k-points, spin-polarised, light settings): 77 s on 4 vCPUs (AMD EPYC).", "Together these used 87 vCPU-minutes."]}}